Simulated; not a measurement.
{"film": "amorphous In–Ga–Zn oxide (In:Ga:Zn = 2:1:2)", "defect": "one F in place of an O", "series": "F atoms in place of O in amorphous In–Ga–Zn oxide (In:Ga:Zn = 2:1:2), from site to site", "method": "Plane-wave PAW DFT in our DFT code, at the one k-point (¼, ¼, ¼) and at the film's own fixed lattice. r²SCAN found the structures, with the middle of a smooth cutoff at 330 eV in the searches and then at 540 eV. HSE06, DD-PBE0 and HISS are single points at those structures, at 510 eV. DD-PBE0 has 1/ε∞ = 0.265 of exact exchange, by the film's calculated ε∞, and HISS is a double range-separated hybrid. An even number of electrons was relaxed without spin, and then tested for a lower magnetic state in r²SCAN, but not in the hybrids. \"HSE06, relaxed\" is no single point, but has each structure converged again in HSE06. At each charge DFT relaxed starting structures about the site. Where a first round of those gave a form of the wanted sort, with an even number of electrons, a learned potential proposed more. The lowest form of that sort was taken, which needn't be the lowest in the cell. Where hops were searched, it then settled, step by step, into any lower minimum that it reaches with its charge kept, either over less than 0.2 eV or, if that minimum is no hop away, by a way no higher than its lowest hop. The film wasn't annealed about it. At +1 it's the ion F⁻ at the chosen O's site, or within 2.5 Å of it. At −1, r²SCAN searched for a form that traps two further electrons on metals, of which one lies within 4.2 Å of that site or of the ion. Where there is none, or the level (+1/−1) lies over the conduction edge, it's a shallow donor as far as this search shows, and any such trap is at most metastable. Its starts had the ion at or beside its site, so that form and level are for an ion that has had no time to diffuse away. Parting into a neutral vacancy and a distant ion is often lower, and is estimated apart, where both were calculated. That adds the vacancy's formation energy to that of the added ion that is its cell's lowest in r²SCAN, with no interaction or barrier. Charge 0 wasn't searched, since all three traps of one electron that we tested gave it to the band in a larger cell. A formation energy has the Fermi level at the same method's conduction edge, counts F from ½F₂ and O from ½O₂ at rest, and has Kumagai and Oba's correction for a charge's images. A level (q/q′) is the Fermi level at which those charges' lowest forms tie. Unless they say otherwise, levels are counted from the same method's conduction edge in the perfect cell, with its atoms at rest, so a positive one is in the band. The valence edge is that cell's highest filled level, and a level under it means that the holes would rather be in the band. Two charges' forms may lie at different places, and what is calculated from both then includes the energy of that move. The edges are from a 2×2×2 mesh through Γ. Electrons that spread over more than a quarter of the atoms are the band's, and give no value. Atoms' charges and spins, lengths and harmonic wavenumbers are r²SCAN's, the last with all but the defect's own atoms held. A free energy adds the ideal gases, those atoms' modes and an O₂'s spin states, less the chosen O's three modes for each O of the film that those atoms include or replace, and no other change in the film's vibrations or edges. To see whether the glass itself had relaxed, each of r²SCAN's forms was undone and relaxed, which can miss a gain. A form one hop away wasn't, and may include one. It's the end of a hop that was recorded, and others may end lower. In, Ga and Zn count as bonded to O, F or N within 2.65, 2.35 and 2.5 Å, and to Cl within 0.35 more. Two anions are bonded within 2.1 Å, or 2.3 with Cl. A metal's count of O leaves out an added O₂. Its bond to O is broken or made if it passes that length by 0.15 Å on both sides. Coordinates are in Å from the middle of the defect's anions, or from the O that has most of a lone hole, as are a form's distances to the chosen site and to other forms. The film's change leaves out any atom that is added or taken out, with its bonds.", "film's_making": "The film is modelled by 7 cubic, periodic and stoichiometric cells of 161 atoms, with no surface and no hydrogen of their own. A learned potential cooled each from a melt, at 10 K/ps from 1,900 to 700 K, at no pressure. 1 more of this film's cells was dropped for beginning to crystallise. r²SCAN relaxed the cells to zero pressure, though a cube keeps a shear stress of about 1 GPa, and aged them: it put a vacancy (neutral, and +2) or a proton at each O, or a hydride beside each metal atom, relaxed, undid that and relaxed again, and kept any form that was over 0.04 eV lower with no O–O or metal–metal bond. A wider search can still find lower ones. A sputtered or ALD film isn't made so, and its structure may differ.", "known_errors": "At 30 sites of ten such defects in three compositions, r²SCAN's search was repeated with up to twice the starts and other random shakes. Of their 55 forms, 51 kept their energy within 0.05 eV. The other four differed by 0.3 to 0.5 eV (20 to 35% of r²SCAN's mean gap), two each way, so a search can miss a lower form. The two that fell were among the five traps beside F or Cl, so the level (+1/−1) may well be too high, there by 0.15 eV. In cells four times as large, relaxed again in r²SCAN at the lower cutoff and with no new search, 55 formation energies moved by 0.13 eV, and 39 levels by 0.12 (root mean squares; both about 9% of that gap). Those of charged added O, of two holes and of two trapped electrons moved by up to 0.5. At the same structures, 16 r²SCAN levels differed in VASP by 0.04 eV, and 47 formation energies by 0.08 (root mean squares; 3 and 6% of that gap). From each method's conduction edge, 27 two-electron levels of added O, and of N, F or Cl in an O's place, lay on average 0.60 eV higher in r²SCAN than in the RPA with G₀W₀'s edge, and 0.42 higher in HSE06 (20 and 14% of G₀W₀'s gap). DD-PBE0's and HISS's differed from the RPA's by 2 and 4% of it (root mean squares).", "lab_check": "No energy or level of this defect in an amorphous film was compared with a measurement, so those and their trends with composition are unchecked. In crystals, the enthalpies of making ZnF₂ and GaF₃ from their metals' oxides and F₂, with O₂ given off, were compared with measured ones, at 298 K and with r²SCAN's harmonic modes. HSE06's were 2.5% off (0.05 eV for each F; a root mean square), within our bar of 0.2 eV, r²SCAN's and DD-PBE0's 3%, and HISS's 6%. In crystalline In₂O₃ and ZnO, r²SCAN's search found no form that traps further electrons. That agrees with measured films of In₂O₃ and (Mg,Zn)O, in which F is a shallow donor, though most of their F gives no carrier. HSE06's gap of amorphous InGaZnO₄ is 21% under measured ones, and DD-PBE0's and HISS's are 8 to 9% over.", "cell": {"atoms": "In28 Ga14 Zn28 O91", "side_Å": 12.62, "film's_density_g/cm³": 6.03}, "site": "cell 3, site 116 (In3Ga), an O that was chosen at random, apart from its cell's others", "that_O_in_the_perfect_film": {"its_metals_(and_how_many_O_each_has)": "Ga at 1.82 Å (4 O), In at 2.17 Å (5 O), In at 2.27 Å (5 O), In at 2.31 Å (6 O)", "Bader_charge_e": -1.29, "electron's_potential_energy_over_the_mean_at_O_eV": -0.49, "atoms_within_3.5_Å_of_it_xyz": "O 0.00 0.00 0.00; Ga -1.13 0.16 -1.42; In 1.08 1.88 0.04; In 1.39 -1.77 0.26; In -0.82 -0.03 2.16; O 1.23 0.67 2.24; O 0.01 -2.04 1.83; O 2.23 1.15 -1.59; O -0.61 2.90 -0.60; O 1.48 -2.08 -1.74; O -2.89 0.58 -0.95; O -1.44 -1.40 -2.39; O -0.50 1.24 -2.84; O -2.21 1.59 1.59; O -2.67 -1.12 1.75"}, "cell's_gap_eV": {"r²SCAN": 1.2, "HSE06": 2.32, "DD-PBE0": 3.15, "HISS": 3.23, "HSE06, relaxed": 2.36}, "calculated_static_permittivity_in_the_correction": 13.2, "charges": [{"charge": "+1", "starting_structures": "25", "it_is": "a fluoride ion", "its_anions": [{"atom": "F", "its_metals_(and_how_many_O_each_has)": "Ga at 1.85 Å (3 O), In at 2.45 Å (5 O), In at 2.49 Å (4 O), In at 2.52 Å (5 O)", "Bader_charge_e": -0.8}], "from_the_chosen_site_Å": 0.17, "film's_change": {"furthest_move": "Zn by 0.29 Å"}, "atoms_within_3.5_Å_xyz": "F 0.00 0.00 0.00; Ga -1.14 0.44 -1.39; In -0.75 0.01 2.34; In 1.58 -1.88 0.39; In 1.26 2.18 0.16; O 1.25 0.73 2.15; O 0.14 -1.98 1.90; O -0.62 2.72 -0.56; O -1.35 -1.22 -2.25; O 2.28 1.14 -1.40; O 1.55 -2.00 -1.60; O -2.87 0.68 -0.81; O -2.11 1.59 1.72; O -0.40 1.37 -2.83; O -2.55 -1.10 1.86", "its_own_atoms'_wavenumbers_cm⁻¹": [483, 230, 195], "formation_energy_eV": {"r²SCAN": -0.77, "HSE06": -0.57, "DD-PBE0": -0.21, "HISS": -0.14, "HSE06, relaxed": -0.56}, "of_which_the_images'_correction_in_r²SCAN_eV": 0.11, "to_add_for_a_free_energy_eV": {"against": "1 bar of F₂ and 0.2 bar of O₂", "100 °C": -0.07, "250 °C": -0.1, "400 °C": -0.13}}, {"charge": "−1", "starting_structures": "35, of which 35 shared their charge with a band, or had no bond to hold it", "no_form": "r²SCAN found none here, and the hybrids weren't tried."}], "levels_from_the_conduction_edge_eV": "None was found: in r²SCAN no form kept further electrons at the defect, so there it's probably a shallow donor.", "formation_energy_of_this_site's_bare_vacancy,_before_any_settling_elsewhere,_by_charge_eV": {"+2": {"r²SCAN": 3.63, "HSE06": 3.75, "DD-PBE0": 4.5, "HISS": 4.83, "HSE06, relaxed": 3.8}, "0": {"r²SCAN": 3.95, "HSE06": 3.73, "DD-PBE0": 3.78, "HISS": 4.23, "HSE06, relaxed": 3.73}}, "energy_of_filling_it_from_½F₂,_with_electrons_at_the_conduction_edge_eV": {"from charge 0 to +1": {"r²SCAN": -4.73, "HSE06": -4.31, "DD-PBE0": -4.0, "HISS": -4.38, "HSE06, relaxed": -4.29}, "from charge +2 to +1": {"r²SCAN": -4.4, "HSE06": -4.32, "DD-PBE0": -4.71, "HISS": -4.97, "HSE06, relaxed": -4.36}}, "if_it_parts_into_that_vacancy_and_a_distant_ion": {"added_ions_compared_in_this_cell": 2, "formation_energy_of_the_lowest_at_−1_eV": {"r²SCAN": -2.77, "HSE06": -2.53, "DD-PBE0": -2.89, "HISS": -2.96, "HSE06, relaxed": -2.56}, "its_sum_with_the_neutral_vacancy's_eV": {"r²SCAN": 1.18, "HSE06": 1.21, "DD-PBE0": 0.89, "HISS": 1.27, "HSE06, relaxed": 1.17}, "level_(+1/−1)_with_that_sum,_from_the_conduction_edge_eV": {"r²SCAN": 0.98, "HSE06": 0.89, "DD-PBE0": 0.55, "HISS": 0.71, "HSE06, relaxed": 0.86}}, "note_on_the_runs": "A run of rough relaxations has up to four, with the time of all and the steps of the longest.", "run_times": ["rough r²SCAN relaxations of a search, in our DFT code, 18 runs (161 atoms): 135 to 1,241 s each on 4 vCPUs (AMD EPYC, Intel Xeon).", "relaxations with a learned potential, and not DFT (161 atoms): 7 s on one shared H100.", "r²SCAN relaxation and single point, in our DFT code, 3 runs (161 atoms): 186 to 586 s each on 8 vCPUs (AMD EPYC, Intel Xeon).", "single points in HSE06, DD-PBE0, HISS, with the search for lower states, in our DFT code (161 atoms): 53 s on one H100.", "HSE06 relaxation and single point, in our DFT code (161 atoms): 29 s on one H100.", "r²SCAN force constants by finite differences, in our DFT code, 2 runs (161 atoms): 164 to 203 s each on 8 vCPUs (AMD EPYC).", "the molecule F₂ in each method, with its modes, in our DFT code (2 atoms): 199 s on 8 vCPUs (AMD EPYC).", "the molecule O₂ in each method, in our DFT code (2 atoms): 48 s on one H200.", "rough r²SCAN relaxations of a search, in our DFT code (161 atoms): 42 s on 8 vCPUs (AMD EPYC).", "single points in HSE06, DD-PBE0, HISS, with the search for lower states, in our DFT code (161 atoms): 58 s on one H200.", "HSE06 relaxation and single point, in our DFT code (161 atoms): 19 s on one H200.", "single points in r²SCAN, HSE06, DD-PBE0, HISS, with the search for lower states, in our DFT code (161 atoms): 119 s on one H200.", "single points in HSE06, with the search for lower states, in our DFT code (161 atoms): 34 s on one H200."]}